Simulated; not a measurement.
{"formula": "Ca2Pd3GaAl4", "space_group": "P-4m2", "property": "relaxed structure and formation energy", "method": {"name": "r²SCAN", "program": "dft", "known_error": "On alloys and other crystals with few anions or none in our tests, it missed measured formation enthalpies by 0.05 eV per atom and volumes by 1.5% on average. Its competing phases and elements may have used any of our builds. Put on one zero, their energies agreed within 0.13 meV per atom in nine of ten, but about one magnetic run in fifty ended in another state."}, "notes": ["A learned potential took the relaxation's first steps, and DFT finished it. No distortion of lower symmetry was looked for, except any that an order of spins or orbitals brings, so the crystal may be unstable against one.", "The hull is built from a list of measured and predicted phases of these elements, in the same method. Most of those were relaxed by a learned potential and then loosely by DFT, which in a few left the potential's cell as it was.", "In our tests the cohesive energies of 22 transition metals missed by 0.4 eV per atom on average, and a compound carries its elements' errors in proportion.", "The states at the Fermi level are averaged over about 0.1 eV.", "A label such as Pd1 counts that element's sites, in the structure's order.", "Our list of phases has no other structure of this formula, so none was compared."], "structure": {"cell": {"a": 4.227, "c": 10.665}, "sites": [["Ca", "2g", 0, 0.5, 0.2484], ["Pd", "1a", 0, 0, 0], ["Pd", "2g", 0, 0.5, 0.6299], ["Ga", "1b", 0.5, 0.5, 0], ["Al", "1c", 0.5, 0.5, 0.5], ["Al", "1d", 0, 0, 0.5], ["Al", "2g", 0, 0.5, 0.8641]], "relaxed_in": "r²SCAN", "before_relaxation": {"source": "a calculated one from the Alexandria database", "space_group": "P-4m2", "cell": {"a": 4.206, "c": 10.944}, "sites": [["Ca", "2g", 0, 0.5, 0.25], ["Pd", "1a", 0, 0, 0], ["Pd", "2g", 0, 0.5, 0.6318], ["Ga", "1b", 0.5, 0.5, 0], ["Al", "1c", 0.5, 0.5, 0.5], ["Al", "1d", 0, 0, 0.5], ["Al", "2g", 0, 0.5, 0.8624]]}}, "values": {"formation_energy_eV_per_atom": -0.697, "energy_above_hull_meV_per_atom": 88, "cohesive_energy_eV_per_atom": 4.06, "band_gap_eV": 0.0, "states_at_fermi_level_per_eV_per_atom": 0.47, "unenhanced_sommerfeld_coefficient_mJ_per_K2_per_mol_of_atoms": 1.1, "density_g_per_cm3": 5.03, "volume_Å3_per_atom": 19.05, "magnetic_order": "none", "dimensions_of_bonding": 3, "is_polar": false, "nearest_neighbours_Å": {"Pd–Al": 2.5, "Ga–Al": 2.56, "Ca–Al": 3.22}, "neighbours": {"Ca": "8 Al (4 at 3.22 and 4 at 3.42 Å), 6 Pd (4 at 3.26 and 2 at 3.39 Å) and 2 Ga at 3.39 Å", "Pd1": "4 Al at 2.56 Å, 4 Ga at 2.99 Å and 4 Ca at 3.39 Å [distorted cuboctahedron]", "Pd2": "5 Al (1 at 2.50 and 4 at 2.53 Å) and 4 Ca at 3.26 Å", "Ga": "4 Al at 2.56 Å, 4 Pd at 2.99 Å and 4 Ca at 3.39 Å [distorted cuboctahedron]", "Al1 and Al2": "4 Pd at 2.53 Å, 4 Al at 2.99 Å and 4 Ca at 3.42 Å [distorted cuboctahedron]", "Al3": "3 Pd (1 at 2.50 and 2 at 2.56 Å), 2 Ga at 2.56 Å and 4 Ca at 3.22 Å"}, "lowest_mixture_of_other_formulas": [{"formula": "CaPd2Al3", "space_group": "P6/mmm", "share_of_atoms": 0.8, "formation_energy_eV_per_atom": -0.808}, {"formula": "Ca2PdGa3", "space_group": "Cm", "share_of_atoms": 0.2, "formation_energy_eV_per_atom": -0.694, "structure_is_from": "Alexandria"}], "energy_above_that_mixture_meV_per_atom": 88}, "notes_on_the_results": {"notes": ["The formation energy is relative to fcc Ca, fcc Pd (ferromagnetic in r²SCAN, unlike the real metal; the moments lower that metal by about 10 meV per Pd atom), α-Ga and fcc Al.", "No lower state came from starting with parallel spins."]}, "run_times": {"relaxation_and_ground_state": ["The learned potential PET-MAD, first guess at the structure, which DFT may not use (10 atoms): 12 s on 4 vCPUs (AMD EPYC).", "r²SCAN single point, 5 runs (10 atoms): from 11 s (196 k-points, light settings) to 27 s (196 k-points, spin-polarised, light settings) on 4 vCPUs (AMD EPYC), summing to 1.7 min.", "r²SCAN relaxation (10 atoms, 196 k-points, 8 steps): 34 s on 4 vCPUs (AMD EPYC).", "r²SCAN relaxation (10 atoms, 432 k-points, 5 steps): 15 s on 16 vCPUs (AMD EPYC).", "r²SCAN single point with band energies (10 atoms, 256 k-points, bands at 115 k-points): 13 s on 16 vCPUs (AMD EPYC).", "Together these used 17 vCPU-minutes."]}}